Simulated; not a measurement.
{"formula": "BeGeN2", "space_group": "Pna2_1", "property": "spontaneous polarisation and its reversal", "method": {"name": "r²SCAN, by the Berry phase along a path from a relaxed non-polar structure, at 0 K", "program": "The DFT code, with our own scripts for that structure, the path, the branch and the barrier", "known_error": "No measurement tests this route's polarisation, but those of 22 ferroelectric phases were typically 28% from the measured ones in our tests."}, "notes": ["The polarisation by this route is the change from the reference, a non-polar structure halfway to the reversed crystal, on the one branch that the Berry phase follows over 7 points of a path from there to the crystal, which are interpolated and not relaxed. It is the charge that this route carries, and one that moves other atoms, or turns whole molecules, can give another size or the opposite sign.", "The reference was relaxed with its symmetry held, and is given with its own axes, origin and order of sites.", "The shifts of the crystal's sites run from the reference to the crystal, and are measured from the mean of the N atoms.", "The reference is the top of the path. Another route could be easier.", "The ideal field comes from the path's steepest slope of the energy against the polarisation, with the whole crystal turning over at once. Real crystals switch at far lower fields, by moving the walls between domains, if they don't break down first.", "References were sought only in the crystal's primitive cell. An antipolar order that needs a larger cell wasn't tried, and could lie far lower, even below the crystal.", "The remaining notes are on the crystal's structure and ground state.", "The gap in r²SCAN is typically 20 to 30% too narrow, by our tests."], "caution": "Some of these results are doubtful; see the notes after them.", "structure": {"cell": {"a": 5.144, "b": 5.906, "c": 4.837}, "sites": [["Be", "4a", 0.0803, 0.1251, 0], ["Ge", "4a", 0.09, 0.6245, -0.0002], ["N", "4a", 0.0739, 0.1171, 0.366], ["N", "4a", 0.0892, 0.6326, 0.3856]], "relaxed_in": "r²SCAN", "starting_structure": "a calculated one from the Materials Project"}, "values": {"spontaneous_polarisation_μC_per_cm2": null, "switching_barrier_upper_bound_meV_per_atom": 293, "polar_well_depth_upper_bound_meV_per_atom": 293, "ideal_switching_field_upper_bound_MV_per_cm": 52.4, "polarisation_by_this_route_μC_per_cm2": 155, "its_components_along_the_axes_μC_per_cm2": {"c": 155}, "quanta_between_branches_μC_per_cm2": {"c": 52.7}, "shifts_along_the_polarisation_Å": {"Be": 0.6, "Ge": 0.6, "N1": -0.05, "N2": 0.05}, "reference_band_gap_eV": 3.09, "reference_energy_above_the_crystal_meV_per_atom": 293, "reference_structure": {"space_group": "Pnma", "cell": {"a": 5.179, "b": 5.158, "c": 5.976}, "sites": [["Be", "4c", 0.0873, 0.25, 0.1292], ["Ge", "4c", 0.0869, 0.25, 0.6197], ["N", "4c", 0.41, 0.25, 0.137], ["N", "4c", 0.4314, 0.25, 0.613]]}}, "ground_state": {"method": "r²SCAN", "program": "dft", "energy_above_hull_meV_per_atom": 0, "magnetic_order": "none"}, "notes_on_the_results": {"notes": ["The polarisation is given as this route's and not as the crystal's, since the route breaks covalent bonds of Ge and N, and so doesn't show that a field could reverse the crystal.", "The path has a gap at every point that was calculated.", "Another reference, in space group Imma, lies 630 meV per atom above the crystal. Its unrelaxed path's barrier is 701 meV per atom. It gives the same polarisation."]}, "run_times": {"this_property": ["r²SCAN relaxation, 3 runs (16 atoms): from 14 s (72 k-points, 2 steps) to 76 s (72 k-points, 12 steps) on 4 vCPUs (Intel Xeon), summing to 1.8 min.", "r²SCAN relaxation (16 atoms, 240 k-points, 2 steps): 14 s on 16 vCPUs (Intel Xeon).", "r²SCAN relaxation, unconverged (16 atoms, 72 k-points, 30 steps): 90 s on 4 vCPUs (AMD EPYC).", "r²SCAN single point, 2 runs: 9 s (16 atoms, 294 k-points) and 9 s (8 atoms, 600 k-points) on 4 vCPUs (Intel Xeon).", "r²SCAN single point with band energies (16 atoms, 72 k-points, bands at 93 k-points): 6 s on 16 vCPUs (Intel Xeon).", "r²SCAN single point with band energies, 7 runs: from 3 s (8 atoms, 128 k-points, bands at 8 k-points) to 26 s (8 atoms, 128 k-points, bands at 30 k-points) on 4 vCPUs (Intel Xeon), summing to 68 s.", "r²SCAN single point with Berry-phase polarisation, 20 runs (16 atoms): from 30 s (5×5×5 k-mesh) to 2.1 min (432 k-points) on 4 vCPUs (Intel Xeon), summing to 26 min.", "Together these used 2.1 vCPU-hours."]}}